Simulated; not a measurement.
{"formula": "Na2PbTcCl8", "space_group": "P2/m", "property": "Bader charges", "method": {"name": "r²SCAN+rVV10, with Bader's analysis of the density", "program": "our DFT code", "known_error": "In our tests on over 100 crystals, our DFT code's and VASP's mean charges of an element differed by 0.01 e in the median, and by about 0.3 e at most, in perchlorates, where our DFT code's match a calculation with all the electrons."}, "notes": ["Sites are numbered by element in the order of the structure's list, and are given only where an element's atoms differ by 0.05 e or more.", "A Bader charge is not an oxidation state: in a salt it's usually smaller, and in an alloy it also counts how the atoms share the space.", "Our own script averages the atoms' charges, and gives any maximum of the density on a bond between two like atoms of a non-metal or metalloid to those atoms.", "The values leave out spin–orbit coupling.", "The remaining notes are on the crystal's structure and ground state.", "Without a U, the gap in r²SCAN+rVV10 of a compound with moments on an open d shell can be several times too narrow.", "r²SCAN+rVV10 can choose the wrong magnetic order, or give one to a crystal that really has none."], "structure": {"cell": {"a": 6.058, "b": 8.207, "c": 6.325, "beta": 90.9}, "sites": [["Na", "2i", 0, 0.2541, 0], ["Pb", "1g", 0.5, 0, 0.5], ["Tc", "1h", 0.5, 0.5, 0.5], ["Cl", "2m", 0.2304, 0, 0.148], ["Cl", "2n", 0.2773, 0.5, 0.1898], ["Cl", "4o", 0.2713, 0.296, 0.6451]], "relaxed_in": "r²SCAN+rVV10", "starting_structure": "a calculated one from the Alexandria database"}, "values": {"mean_charges_e": {"Na": 0.89, "Pb": 1.36, "Tc": 1.73, "Cl": -0.61}, "charges_of_unlike_sites_e": {"Cl1": -0.76, "Cl2": -0.58, "Cl3": -0.55}, "mean_basin_volumes_Å3": {"Na": 9.3, "Pb": 24.8, "Tc": 12.5, "Cl": 32.0}}, "ground_state": {"method": "r²SCAN+rVV10", "program": "our DFT code", "energy_above_hull_meV_per_atom": 79, "magnetic_order": "antiferromagnetic"}, "run_times": {"this_property": ["Our DFT code, r²SCAN+rVV10 single point with Bader charges (24 atoms, 75 k-points, spin-polarised): 54 s on 16 vCPUs (Intel Xeon)."]}}